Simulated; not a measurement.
{"formula": "CsTlCo2Cl8", "space_group": "P-1", "property": "effective masses", "method": {"name": "r²SCAN+U+rVV10 without spin–orbit coupling or phonons, as the bare bands' conductivity masses, averaged over each edge's carriers at 300 K", "program": "The DFT code and BoltzTraP2 26.3.1"}, "notes": ["A carrier's mass is the harmonic mean over directions.", "The distance to the next band is the least at one k-point, among the states within 0.1 eV of the edge.", "Spin–orbit coupling on its heavy atoms can change the masses markedly.", "The moments are held in their order, which a real crystal may have lost at 300 K. Another order, even of nearly the same energy, can halve or double a heavy mass.", "Values are capped at 50 mₑ. A heavier mass is only rough, and the interpolation's noise can make it far too light.", "These masses can depend strongly on the U, and with the same U two codes differed by a quarter in one of our tests. Real carriers in such a crystal may hop as small polarons, which are left out.", "The remaining notes are on the crystal's structure and ground state.", "In our tests on five chlorides and bromides, the gap in r²SCAN with a U was up to 1.5 eV too narrow.", "r²SCAN+U+rVV10 can choose the wrong magnetic order, or give one to a crystal that really has none.", "With a U, an order of the d orbitals can distort a crystal far more than it really does."], "caution": "Some of these results are doubtful; see the notes after them.", "values": {"electron_mass_mₑ": "over 50", "electron_masses_by_direction_mₑ": {"at 23° from [11−1]": 43, "at 2° from [1−1−1]": "over 50", "at 30° from a": "over 50"}, "electron_density_of_states_mass_mₑ": 17, "effective_density_of_conduction_states_at_300_K_per_cm3": 1.7e+21, "distance_to_the_next_conduction_band_of_its_spin_eV": 0.0, "hole_mass_mₑ": 8.7, "hole_masses_by_direction_mₑ": {"at 8° from [110]": 6.2, "at 16° from [1−1−1]": 7.8, "at 23° from [1−11]": 18}, "hole_density_of_states_mass_mₑ": 8.4, "effective_density_of_valence_states_at_300_K_per_cm3": 6.1e+20, "distance_to_the_next_valence_band_of_its_spin_eV": 0.01}, "structure": {"cell": {"a": 6.585, "b": 6.661, "c": 9.973, "alpha": 71.43, "beta": 70.85, "gamma": 61.02}, "sites": [["Cs", "1a", 0, 0, 0], ["Tl", "1h", 0.5, 0.5, 0.5], ["Co", "2i", 0.2623, 0.2521, 0.2313], ["Cl", "2i", 0.0365, 0.44, 0.6925], ["Cl", "2i", 0.1779, 0.9508, 0.3129], ["Cl", "2i", 0.3307, 0.3376, 0.9961], ["Cl", "2i", 0.4298, 0.8428, 0.685]], "relaxed_in": "r²SCAN+U+rVV10 (U = 2.3 eV on Co)", "starting_structure": "a calculated one from the Alexandria database"}, "ground_state": {"method": "r²SCAN+U+rVV10", "program": "dft", "energy_above_hull_meV_per_atom": 169, "magnetic_order": "antiferromagnetic"}, "notes_on_the_results": {"notes": ["Electrons: 42.7 mₑ at 23° from [11−1], 75 at 2° from [1−1−1] and 140 at 30° from a, with a harmonic mean of 68. Their density-of-states mass, with all bands and valleys, is 16.5 mₑ. At the edge's own wavevector, the next band of its spin lies 0.04 eV higher. Among the states within 0.1 eV of the edge, that vertical distance falls to zero.", "HSE06 puts a band edge in another valley, so the masses may differ from these.", "The gap of these bands, 1.17 eV, is well under HSE06's, 2.03, but HSE06 can overstate the gaps of such compounds, so either may be the nearer.", "The magnetic cell is twice as large as the crystal's primitive cell. That folds the bands, so the next band can be the same one, brought from another wavevector.", "The remaining notes are on the crystal's structure and ground state.", "The crystal's relaxation began in space group R-3 with 12 atoms in the primitive cell, and didn't keep that symmetry."], "on_the_method": {"known_error": "We have no test on magnets or on bands as narrow as its electrons' and holes', whose masses depend strongly on the functional and the U, and whose real carriers often hop as small polarons."}}, "run_times": {"this_property": ["r²SCAN+U+rVV10 single point with band energies, 6 runs (24 atoms, 60 k-points, spin-polarised): from 18 s (bands at 1 k-point) to 3.8 min (bands at 320 k-points) on 16 vCPUs, summing to 13 min.", "BoltzTraP2, band interpolation and Boltzmann transport (24 atoms, 20 bands, 411 irreducible k-points): 10 s on 4 vCPUs (AMD EPYC).", "Together these used 3.5 vCPU-hours."]}}